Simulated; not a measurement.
{"formula": "Ba3Hf2O7", "space_group": "I4/mmm", "property": "point defect", "of": {"defect": "interstitial Hf"}, "method": {"name": "HSE06 supercell at one k-point, with the atoms held where r²SCAN left them after a search in PBEsol, and corrected for its size", "program": "VASP 6.6.1, with our DFT code for the band gap and the permittivities, and pydefect 0.10.1 for the correction"}, "notes": ["Charges from +4 to +2 were calculated, in a supercell of 108 atoms whose images lie 12.5 Å apart. There, at one mean-value k-point, away from Γ, VASP relaxed eight defect structures with PBEsol, and then, with r²SCAN, the best at each charge that the defect held. A relaxation stops, often at its first step in the second functional, once it is predicted to gain under 4 meV more in the first or 8 meV in the second, and that gain is counted. One that runs out of steps may have up to 50 meV left. The size correction (after Kumagai and Oba) uses a static permittivity of 22 to 34 by axis.", "Where Hf has a partly filled d or f shell, its levels are less sure, since its structures and spins come from semilocal functionals, and a hybrid too can misplace such a shell.", "Only its likeliest places were calculated, so a lower one may have been missed. Only the nearest neighbours are listed, so longer bonds may be left out.", "The remaining notes are on the crystal's structure and ground state.", "The gap in r²SCAN is typically 20 to 30% too narrow, by our tests."], "caution": "Some of these results are doubtful; see the notes after them.", "values": {"host_band_gap_eV": 5.19, "stable_charges": null, "transition_levels": [{"charges": "+4/+2", "above_valence_band_eV": 4.47, "below_conduction_band_eV": 0.71}, {"charges": "+2/+1", "above_valence_band_eV": null, "below_conduction_band_eV": null}, {"charges": "+1/0", "above_valence_band_eV": null, "below_conduction_band_eV": null}]}, "structure": {"cell": {"a": 4.174, "c": 21.815}, "sites": [["Ba", "2a", 0, 0, 0], ["Ba", "4e", 0, 0, 0.1861], ["Hf", "4e", 0, 0, 0.4032], ["O", "2b", 0, 0, 0.5], ["O", "4e", 0, 0, 0.3078], ["O", "8g", 0, 0.5, 0.0958]], "relaxed_in": "r²SCAN", "starting_structure": "a calculated one from the Materials Project"}, "ground_state": {"method": "r²SCAN", "program": "our DFT code", "energy_above_hull_meV_per_atom": 0, "magnetic_order": "none"}, "notes_on_the_results": {"notes": ["VASP then ran HSE06 on three of the defect's structures and on the perfect cell, with the atoms held. Those are the states that were stable in r²SCAN or might become so, with any other spin that lay lowest in PBEsol but that neither of the two could hold, and the hybrid hasn't tested any other charge. The valence-band top is the perfect cell's highest level, moved by r²SCAN's step from its k-point to the true top, and the gap of 5.2 eV is HSE06's by our DFT code. These values leave out spin–orbit coupling, which narrows the ground state's gap by 0.04 eV.", "As the Fermi level rises through the gap, the defect's charge seems to go from +4 to +2, then +1, then 0. (+4/+2) lies 4.47 eV above the valence-band top and 0.71 eV below the conduction-band bottom. It takes more than one electron at once, but there the charge +3 lies 0.06 eV higher, so near that a negative U isn't shown. (+2/+1) isn't settled: at a charge of +1, its electron might trap itself in so polar a crystal, and no distortion that would trap it was calculated. (+1/0) isn't settled: at a charge of +1, its electron might trap itself in so polar a crystal, and no distortion that would trap it was calculated. It isn't known whether the defect can turn negative.", "Counting from the valence-band top, the study from r²SCAN's energies, in the same gap, has (+4/+3) at 4.30 eV; (+3/+2) unsettled at 4.74 eV; (+2/+1) not settled; (+1/0) not settled. That study's energy at a charge of +3 isn't plain r²SCAN's, whose self-interaction tends to spread a carrier. The trapped electron's energy is taken from its orbital, as calculated in the same structure without that carrier. Not all of that study's levels are settled.", "At a charge of +4, it has 4 O at 1.96 Å. At a charge of +2, it has 4 O at 2.03 Å, and 2 Ba atoms have moved 0.8 Å away from it.", "With self-interaction taken out, the study in r²SCAN traps an electron 0.89 eV from the conduction-band bottom, at a charge of +3. Methods can differ by half an eV or more on such a carrier, even on one structure.", "HSE06 often makes so wide a gap too narrow, by a few tenths of an eV or, in the widest, by over 2 eV, so levels may lie further from one edge or both than is given, and one just inside the true gap may be missed."], "on_the_method": {"known_error": "This sort of defect wasn't checked systematically, but donors' levels deeper than 0.1 eV were 0.3 eV from measured ones on average, and anion vacancies' 0.5 eV."}}, "run_times": {"this_property": ["Our DFT code, r²SCAN single point (12 atoms, 64 k-points): 14 s on 4 vCPUs (AMD EPYC 7R43).", "Our DFT code, HSE06 single point with band energies (12 atoms, 25 k-points, bands at 5 k-points): 24 s on 16 vCPUs (AMD EPYC).", "Our DFT code, r²SCAN single point with band energies (12 atoms, 147 k-points, bands at 4 k-points): 14 s on 4 vCPUs (Intel Xeon Platinum 8488C).", "Our DFT code, r²SCAN DFPT Γ-point phonons, permittivity and Born charges with their ground state (12 atoms, 64 k-points, further k-points of its own for the field's response): 27 s on 16 vCPUs (Intel Xeon).", "pydefect, finite-size charge corrections, 20 runs: 2 to 5 s each on 4 vCPUs, summing to 51 s.", "Its runs, timed or not, include those on the perfect crystal, and the semilocal search for the defect's structures."]}}